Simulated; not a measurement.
{"formula": "BN", "space_group": "P6_3/mmc", "property": "point defect", "of": {"defect": "B vacancy"}, "method": {"name": "r²SCAN+rVV10 supercell at one k-point, searched from several starting structures in PBEsol, corrected for its size, and set against HSE06's band edges", "program": "VASP 6.6.1, with our DFT code for the band edges and the permittivity, and pydefect 0.10.1 for the correction", "known_error": "This sort of defect wasn't checked systematically, but donors' levels deeper than 0.1 eV were 0.4 eV from measured ones on average, and anion vacancies' 0.6 eV; formation energies were 0.5 eV off for Schottky and Frenkel pairs, nearly all in halides, and a like calculation of neutral oxygen vacancies was 0.8 eV off."}, "notes": ["Charges from +3 to −3 were calculated, in a supercell of 80 atoms whose images lie 9.6 Å apart. There, at one mean-value k-point, away from Γ, VASP relaxed 36 defect structures with PBEsol, and then, with r²SCAN+rVV10, the best at each charge that the defect held. A relaxation stops, often at its first step in the second functional, once it is predicted to gain under 4 meV more in the first or 8 meV in the second, and that gain is counted. One that runs out of steps may have up to 50 meV left. The size correction (after Kumagai and Oba) uses a static permittivity of 2.6 to 6.0 by axis.", "Each charge's spin was chosen at a k-point that splits degenerate levels, and in PBEsol unless another came close there, so a higher one may be the true one. Only the nearest neighbours are listed, so longer bonds may be left out.", "The remaining notes are on the crystal's structure and ground state.", "The gap in r²SCAN+rVV10 is typically 20 to 30% too narrow, by our tests."], "caution": "Some of these results are doubtful; see the notes after them.", "structure": {"cell": {"a": 2.499, "c": 7.006}, "sites": [["B", "2c", "1/3", "2/3", 0.25], ["N", "2b", 0, 0, 0.25]], "relaxed_in": "r²SCAN+rVV10", "starting_structure": "a calculated one from the Materials Project"}, "values": {"stable_charges": null, "transition_levels": null, "formation_energy_with_fermi_level_at_valence_band_top_eV": null, "formation_energy_with_fermi_level_in_mid_gap_eV": null}, "ground_state": {"method": "r²SCAN+rVV10", "program": "our DFT code", "energy_above_hull_meV_per_atom": 14, "magnetic_order": "none"}, "notes_on_the_results": {"notes": ["The band edges are HSE06's, by our DFT code, 4.8 eV apart. Aligned by the mean electrostatic potential, HSE06's valence-band top lies 0.51 eV below r²SCAN+rVV10's, and its conduction-band bottom 0.26 eV above r²SCAN+rVV10's, whose gap is 3.99 eV with the supercell's settings. Unless it is said below, a deep level stays put while those edges move, so its depth changes by that edge's shift.", "The defect's levels aren't settled, since at a charge of +2 the whole cell rearranged.", "The study goes on without counting those runs of the defect, so none of the numbers below is settled. Started from the distortion around one of the defect's states, the perfect supercell falls by 0.62 eV in PBEsol, and each state's energy may hold a gain of that kind. As the Fermi level rises through the gap, the defect's charge goes from +1 to 0, then −1, then −2. (+1/0) lies 0.99 eV above the valence-band top and 3.78 eV below the conduction-band bottom. (0/−1) lies 1.31 eV above the valence-band top and 3.46 eV below the conduction-band bottom. (−1/−2) lies 4.05 eV above the valence-band top and 0.72 eV below the conduction-band bottom.", "At a charge of −2, with one unpaired electron and 75% of the atoms' spin on two N, its 3 nearest N (at first 1.44 Å away) move about 0.1 Å outwards. At a charge of −1, with two unpaired electrons and 85% of the atoms' spin on three N, its 3 nearest N (at first 1.44 Å away) move about 0.05 Å outwards. At a charge of 0, with one unpaired electron and 82% of the atoms' spin on three N, its 3 nearest N (at first 1.44 Å away) move by 0.1 to 0.3 Å outwards. At a charge of +1, one N atom nearby moves 1.7 Å, into the empty site, and then has 2 N at 1.31 Å.", "Formation energy, not settled: 7.29 eV with the Fermi level in mid-gap (7.38 eV at the valence-band top and 4.19 eV at the conduction-band bottom), under the conditions of growth that favour the defect most, with a chemical potential, counted from the element at 0 K, of −1.76 eV for B, in equilibrium with N₂ gas at 1000 K and 1 bar. Under the conditions that favour it least, it costs 1.76 eV more.", "At a charge of 0 the defect can capture an electron from the conduction-band bottom, which frees 3.46 eV. Its luminescence isn't settled, since its levels aren't, so these numbers are only for information. The atoms then move, by 2.6 amu^½ Å in mass-weighted distance, and give 0.40 eV to phonons, so the emission peaks at 3.06 eV. Of that relaxation, 0.13 eV is the correction for the cell's size, mostly for the ions' polarisation beyond it. The motion and its forces are only those within the cell. By the forces that set off that motion, the phonons' mean energy is 130 meV, and so the Huang–Rhys factor is 3.1. That makes the band 0.54 eV wide at half its height in the cold, and 0.54 eV at 300 K. The two states' parabolas cross 5.9 eV up, which is the classical barrier to capture without light. Any error in HSE06's gap passes into these energies.", "At a charge of +3, +2 and +1 at least one starting structure didn't settle, or rearranged the whole cell, and is left out. At a charge of −1 or above, the vacancy's holes can bond the anions around it in many ways. So further starting structures brought those anions together, or moved one towards the empty site. The most promising new structures, if any, were also relaxed in r²SCAN+rVV10, and count where it finds them clearly lower. A still lower one isn't ruled out.", "These further numbers aren't settled. Another state at a charge of +2 isn't counted, since the whole cell rearranged. If it is counted, then by r²SCAN+rVV10's own states, at +3, +2, +1, 0, −1, −2 and −3, (+2/+1) lies 0.32 eV above the valence-band top.", "The remaining notes are on the crystal's structure and ground state.", "The crystal lies 14 meV per atom above another structure of this formula, a measured one (COD 9008997) in space group P6_3/mmc too but with its atoms arranged differently."]}, "run_times": {"this_property": ["Our DFT code, r²SCAN single point, 2 runs (4 atoms): 4 s (324 k-points) and 4 s (1,350 k-points) on 4 vCPUs (AMD EPYC).", "Our DFT code, r²SCAN single point with band energies, 4 runs (4 atoms): from 4 s (324 k-points, bands at 154 k-points) to 4 s (576 k-points, bands at 4 k-points) on 4 vCPUs (AMD EPYC), summing to 16 s.", "Our DFT code, HSE06 single point with band energies (4 atoms, 192 k-points, bands at 3 k-points): 6 s on 16 vCPUs (AMD EPYC).", "Our DFT code, r²SCAN DFPT Γ-point phonons, permittivity and Born charges with their ground state (4 atoms, 324 k-points, further k-points of its own for the field's response): 9 s on 4 vCPUs (AMD EPYC).", "pydefect, finite-size charge corrections, 43 runs: 2 to 3 s each on 4 vCPUs, summing to 88 s.", "Its runs, timed or not, include those on the perfect crystal, and any on an element, but not those behind its hull of competing phases."]}}